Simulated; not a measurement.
{"property": "formation energy and charge levels of a defect in a 2D semiconductor or insulator", "host": "monolayer MoSSe (Janus 2H)", "formula": "MoSSe", "defect": "the atoms of OH on a site of S", "symbol": "OH_S", "series": ["Groups on a site of S, in monolayer MoSSe, with what is put in changing", "Monolayers with OH on the site of an anion, with the host changing"], "method": "Plane-wave PAW DFT in our DFT code, on a free-standing monolayer that repeats only in its plane, with no symmetry and no vibrations. r²SCAN+rVV10 made 82 rough relaxations in a cell of 48 sites at one k-point, from different sites, remade bonds, random moves and net spins, and from the lowest neutral shapes among 120 relaxations in the learned potential PET-MAD and in another. r²SCAN+rVV10 relaxed the lowest few at each charge in the main cell of 108 sites at Γ, and HSE06, which has no dispersion here, relaxed the lowest few of those, and each charge's shape at the next. r²SCAN+rVV10 also tried HSE06's lowest. rev-vdW-DF2 relaxed only r²SCAN+rVV10's lowest, or failing that HSE06's. Each of these three functionals has its own lattice, which is held. Forces were brought under 0.025 eV/Å. The charges from −2 to +2 were tried. The screened hybrid is a single point on HSE06's structure. It is r²SCAN with a share of exact exchange that follows the sheet's calculated screening, from 6% at short range to 100% at long range. Spin–orbit coupling is only in the values that name it, which are single points with any moment along the normal. Each listed charge's lowest state in the main cell was tested by our DFT code's search for lower electronic states. A charged cell is corrected to a lone defect by our own form of the dielectric-slab correction (after Komsa and others, Phys. Rev. X 4, 031044), with r²SCAN+rVV10's static polarisabilities and the far atoms' potentials.", "lab_check_and_known_error": "This kind missed its lab check for levels, sites and ionisation energies, and passed it for the type of doping. The levels were measured by tunnelling in Mo and W dichalcogenides on substrates, while these sheets are free, and are themselves uncertain by 0.1 to 0.35 eV. With spin–orbit shifts added, HSE06's one-electron levels missed 21 measured depths by 0.30 eV on average (14% of the gap, against a mark of 10%), mostly by being shallower, and ordered 87% of clearly different pairs rightly. Its charge transition levels missed 12 by 0.29 eV (15%), the screened hybrid's by 0.27 (14%), and both ordered only 55% rightly. HSE06 had the measured type of doping in 24 of 26 cases, and the site, shape or spin in 10 of 14, some of them measured on thicker crystals, and two hosts' ionisation energies missed by 3% on average. Before doubtful measurements were set aside those were 25 of 29, 10 of 15 and, for three hosts, 6%. No formation energy was checked against a measurement. In r²SCAN+rVV10, and mostly in Mo and W dichalcogenides, a cell about twice as large moved formation energies and levels by 0.02 eV on average (under 1% of the mean energy or gap), though a shallow carrier's can move by 0.2. In that functional VASP repeated 49 formation energies to 0.02 eV on average (0.7% of their mean size), and 99 levels to under 0.01 eV (0.3% of the gap). In 59 cases from across this kind, a search with three times the starts found an HSE06 state that was over 0.1 eV lower (4% of a typical gap) at 10 of 195 charges, by up to 0.85 eV, though at none in a Mo or W dichalcogenide.", "definitions": "A defect counts as named while its guests stay near their sites and no other atom leaves its own by most of a bond. Other defects of the same atoms, such as swaps, weren't searched in full. Charge transition levels are thermodynamic, between the lowest shapes and spins found at each charge, and include the weakly screened energy of charging a sheet in vacuum. Of the band gaps, only the screened hybrid's and G₀W₀'s have that energy too, so a level just beyond another method's edge (a negative depth) can be inside a free sheet's gap. The screened hybrid's depths can be a few tenths of an eV too large, as its gap is mostly wider than G₀W₀'s and lacks spin–orbit coupling. A substrate or a dielectric would narrow the gap, and make donors and acceptors shallower. A carrier spreads over the cell if its mean weight on the outer half of the atoms is over 60% of that on all. A charge that is only such a carrier isn't counted, and a method that doesn't hold a charge has no value for its levels. A defect that is positive at mid-gap acts as a donor, and one that is negative as an acceptor, while a neutral one may still be a deep trap. There two charges are given where a level lies within 0.1 eV, and a neutral defect's spread carrier counts as given up. The screening length is 2π times the in-plane polarisability. One-electron levels are Kohn–Sham eigenvalues above that method's valence band, aligned by the far atoms with no charge correction. They're among the ten bands on either side of the last filled one, less those that spread over the cell. Without spin or spin–orbit coupling each holds two electrons. HSE06's solid reservoirs have r²SCAN+rVV10's cells, which are scaled to its own minimum unless they hold layers, chains or molecules. In a limit that is rich in one of the host's elements, the monolayer sets the other's, and no further compound is considered. A method in which the monolayer is unstable against its elements has no such limits. Heights count from the bent sheet, and nearest atoms are in Å from the defect's middle, with z along the normal. Moments are Hirshfeld's. A small v is a vacancy.", "notes": ["OH_S(-1) has another spin within 0.05 eV in HSE06, so its spin is undecided.", "At the charge +2, r²SCAN+rVV10 didn't hold a further hole at the defect.", "At the charge -2, HSE06 didn't hold a further electron at the defect.", "In the screened hybrid the charge -1 is stable over less than 0.15 eV, which is within the method's error."], "host_values": {"vacuum": "Energies count from the mean of the two faces' vacuum levels. In HSE06 that of the S face, at positive z, lies 0.78 eV above the Se face's.", "lattice_constants_Å": {"HSE06": [3.215], "r²SCAN+rVV10": [3.237], "rev-vdW-DF2": [3.236]}, "bonds_in_HSE06_Å": {"Mo–S": [2.4], "Mo–Se": [2.5]}, "band_gap_eV": {"HSE06": 2.1, "screened hybrid": 2.59, "r²SCAN+rVV10": 1.67, "rev-vdW-DF2": 1.61, "r²SCAN+rVV10 with spin–orbit coupling": 1.6, "G₀W₀ from r²SCAN, on HSE06's structure": 2.33}, "valence_band_from_the_vacuum_eV": {"HSE06": -6.07, "screened hybrid": -6.33, "r²SCAN+rVV10": -5.88, "rev-vdW-DF2": -5.86, "r²SCAN+rVV10 with spin–orbit coupling": -5.82}, "static_screening_length_in_r²SCAN+rVV10_Å": 46.3, "formation_energy_eV_per_formula_unit": {"HSE06": -2.58, "r²SCAN+rVV10": -2.38, "rev-vdW-DF2": -2.23}}, "formation_energy_when_neutral_eV": {"caution": "Some of these results are doubtful; see the notes after them.", "from O₂ gas, H₂ gas and α-S": {"HSE06": -0.15, "r²SCAN+rVV10": -0.4, "rev-vdW-DF2": -0.27}, "notes_on_the_results": {"caution": ["In rev-vdW-DF2 a carrier spreads over the cell, unlike in HSE06."]}}, "charge_with_the_Fermi_level_at_mid_gap": {"HSE06": "+1", "screened hybrid": "+1", "r²SCAN+rVV10": "+1", "rev-vdW-DF2": "+1"}, "charges_stable_within_the_gap": {"HSE06": [1, 0], "screened hybrid": [1, 0, -1]}, "charge_transition_levels": [{"transition": "(+1/0)", "caution": "Some of these results are doubtful; see the notes after them.", "from_the_vacuum_eV": {"HSE06": -4.67, "screened hybrid": -4.64, "r²SCAN+rVV10": -4.7, "rev-vdW-DF2": -4.7, "r²SCAN+rVV10 with spin–orbit coupling": -4.69}, "above_the_valence_band_eV": {"HSE06": 1.4, "screened hybrid": 1.7, "r²SCAN+rVV10": 1.18, "rev-vdW-DF2": 1.17, "r²SCAN+rVV10 with spin–orbit coupling": 1.12}, "below_the_conduction_band_eV": {"HSE06": 0.7, "screened hybrid": 0.9, "r²SCAN+rVV10": 0.48, "rev-vdW-DF2": 0.45, "r²SCAN+rVV10 with spin–orbit coupling": 0.48}, "notes_on_the_results": {"caution": ["In rev-vdW-DF2 a carrier spreads over the cell, unlike in HSE06."]}}, {"transition": "(0/-1)", "caution": "Some of these results are doubtful; see the notes after them.", "from_the_vacuum_eV": {"HSE06": -3.88, "screened hybrid": -3.88, "r²SCAN+rVV10": -4.03}, "above_the_valence_band_eV": {"HSE06": 2.18, "screened hybrid": 2.46, "r²SCAN+rVV10": 1.85}, "below_the_conduction_band_eV": {"HSE06": -0.08, "screened hybrid": 0.14, "r²SCAN+rVV10": -0.19}, "notes_on_the_results": {"caution": ["The defect overlaps its images, so this value depends on the cell's size. In r²SCAN+rVV10 it moves by +0.15 eV from Γ to the zone's boundary."]}}], "agreement_of_the_methods": "HSE06, r²SCAN+rVV10 and rev-vdW-DF2 agree on the sign of the formation energy from the elements, and span 0.25 eV, or 62% of the largest. HSE06, screened hybrid, r²SCAN+rVV10 and rev-vdW-DF2 agree on its charge at mid-gap. From the vacuum, the 4 functionals' (+1/0) levels span 0.06 eV, or 3% of HSE06's gap. From the vacuum, the 3 functionals' (0/-1) levels span 0.15 eV, or 7% of HSE06's gap.", "states": [{"charge": 1, "method": "HSE06", "net_spin_μB": 0, "structure": "One O lies 0.39 Å inwards from a site of S, with 1 H at 0.96 Å and 3 Mo at 2.17 Å. One H lies 0.57 Å outwards from a site of S, with 1 O at 0.96 Å.", "Bader_charges_e": ["O -1.23", "H +0.64"], "one_electron_levels_in_the_gap_eV": {"HSE06": [], "r²SCAN+rVV10 with spin–orbit coupling": []}, "charge_correction_eV": 0.77, "nearest_atoms": ["O 0.00 0.00 1.18", "H 0.00 0.00 2.15", "Mo -1.59 0.92 0.03", "Mo 0.00 -1.84 0.03", "Mo 1.60 0.92 0.03", "Se 0.00 0.00 -1.67", "S -1.59 2.75 1.57", "S 1.59 -2.75 1.57", "S 1.59 2.75 1.57", "S -3.18 0.00 1.57", "S -1.58 -2.75 1.57", "S 3.18 0.00 1.57", "Mo 0.00 3.69 0.06", "Mo -3.19 -1.84 0.06", "Mo 3.20 -1.84 0.06"]}, {"charge": 0, "method": "HSE06", "net_spin_μB": 1, "structure": "One O lies 0.42 Å inwards from a site of S, with 1 H at 0.96 Å and 3 Mo at 2.17 and 2.20 (×2) Å. One H lies 0.55 Å outwards from a site of S, with 1 O at 0.96 Å.", "largest_moments_μB": ["Mo 0.52", "Mo 0.52", "Mo -0.22"], "Bader_charges_e": ["O -1.23", "H +0.62"], "one_electron_levels_in_the_gap_eV": {"HSE06": ["1.26: up, filled, 70% on Mo, 16% on Se, 11% on S"], "r²SCAN+rVV10 with spin–orbit coupling": ["1.37: filled"]}, "nearest_atoms": ["O 0.00 0.01 1.16", "H 0.00 -0.01 2.12", "Mo 0.00 -1.85 0.03", "Mo -1.68 0.88 0.04", "Mo 1.68 0.88 0.04", "Se 0.00 0.02 -1.65", "S 1.59 -2.76 1.57", "S -1.59 -2.76 1.57", "S 1.60 2.73 1.57", "S -1.60 2.73 1.57", "S 3.23 -0.03 1.60", "S -3.22 -0.03 1.60", "Mo 0.00 3.70 0.07", "Mo 3.21 -1.87 0.06", "Mo -3.21 -1.87 0.06"]}, {"charge": -1, "method": "HSE06", "net_spin_μB": 2, "structure": "One O lies 0.44 Å inwards and 0.05 Å sideways from a site of S, with 1 H at 0.96 Å and 3 Mo at 2.21 Å. One H lies 0.52 Å outwards and 0.05 Å sideways from a site of S, with 1 O at 0.96 Å.", "largest_moments_μB": ["Mo 0.68", "Mo 0.62", "Mo 0.62", "Mo -0.16", "Mo -0.15", "Mo -0.07", "O 0.06"], "Bader_charges_e": ["O -1.24", "H +0.61"], "one_electron_levels_in_the_gap_eV": {"HSE06": ["1.33: up, filled, 70% on Mo, 16% on Se, 10% on S", "1.45: up, filled, 73% on Mo, 14% on Se, 10% on S", "0.12: down, filled, 70% on Mo, 15% on S, 14% on Se", "0.25: down, filled, 71% on Mo, 15% on Se, 12% on S"]}, "charge_correction_eV": 0.7, "nearest_atoms": ["O 0.00 0.00 1.14", "H 0.00 0.00 2.10", "Mo 1.72 0.85 0.04", "Mo 0.13 -1.91 0.04", "Mo -1.67 0.96 0.04", "Se 0.02 -0.01 -1.64", "S -1.54 -2.76 1.56", "S 1.62 2.71 1.56", "S -1.58 2.77 1.59", "S -3.19 -0.02 1.60", "S 1.68 -2.80 1.60", "S 3.27 -0.06 1.60", "Mo 0.00 3.70 0.07", "Mo -3.21 -1.86 0.07"], "next_states_found": [{"higher_by_eV": {"HSE06": 0.05}, "net_spin_μB": 0, "structure": "One O lies 0.44 Å inwards and 0.05 Å sideways from a site of S, with 1 H at 0.96 Å and 3 Mo at 2.21 Å. One H lies 0.52 Å outwards and 0.05 Å sideways from a site of S, with 1 O at 0.96 Å. Its moments are opposed (a broken-symmetry state), so this isn't a true gap between multiplets."}]}], "lowest_neutral_shapes_of_the_search": [{"method": "r²SCAN+rVV10, roughly, in the small cell", "above_the_lowest_eV": 0.0, "net_spin_μB": 1, "structure": "One O lies 0.42 Å inwards from a site of S, with 1 H at 0.97 Å and 3 Mo at 2.19 and 2.21 (×2) Å. One H lies 0.55 Å outwards from a site of S, with 1 O at 0.97 Å."}, {"method": "r²SCAN+rVV10, roughly, in the small cell", "above_the_lowest_eV": 0.69, "net_spin_μB": 1, "structure": "One O lies 0.52 Å inwards from a site of S, with 3 Mo at 2.05 (×2) and 2.07 Å. One H lies 1.05 Å beyond the sheet's outer plane of atoms, leaning from its nearest atom, with 1 S at 1.38 Å."}, {"method": "r²SCAN+rVV10, roughly, in the small cell", "above_the_lowest_eV": 0.79, "net_spin_μB": 1, "structure": "One O lies 0.50 Å inwards and 0.10 Å sideways from a site of S, with 3 Mo at 2.05 and 2.08 (×2) Å. One H lies 0.05 Å from the sheet's middle plane, in a hollow, with 3 Mo at 1.85 (×2) and 2.02 Å."}, {"method": "r²SCAN+rVV10, roughly, in the small cell", "above_the_lowest_eV": 0.8, "net_spin_μB": 1, "structure": "One O lies 0.51 Å inwards and 0.09 Å sideways from a site of S, with 3 Mo at 2.04 (×2) and 2.06 Å. One H lies 1.23 Å beyond the sheet's outer plane of atoms, in line with a site of S along the normal, with 1 S at 1.35 Å."}], "run_times": ["r²SCAN+rVV10 single point in our DFT code (48 atoms): 18 s on 4 vCPUs (AMD EPYC).", "r²SCAN+rVV10 rough relaxations of the search, up to eight in turn, in our DFT code, 15 runs (49 atoms): 111 to 2,452 s each on 4 vCPUs (AMD EPYC 9755).", "relaxations with a learned potential, and not DFT (49 atoms): 3 s on one shared H100.", "relaxations with the learned potential PET-MAD, and not DFT (49 atoms): 144 s on 16 vCPUs (AMD EPYC).", "r²SCAN+rVV10 single point in our DFT code, 5 runs (108 to 109 atoms): 34 to 149 s each on 16 vCPUs (AMD EPYC, AMD EPYC 9755, Intel Xeon 6975P-C).", "r²SCAN+rVV10 relaxation in our DFT code, 10 runs (109 atoms): 104 to 606 s each on 16 vCPUs (AMD EPYC 9755, Intel Xeon 6975P-C).", "HSE06 single point in our DFT code (108 atoms): 14 s on one H200.", "HSE06 relaxation in our DFT code, 5 runs (109 atoms): 18 to 39 s each on one H100.", "HSE06 search for a lower electronic state in our DFT code, 3 runs (109 atoms): 51 to 59 s each on one H100.", "r²SCAN+rVV10 search for a lower electronic state in our DFT code, 3 runs (109 atoms): 508 to 593 s each on 16 vCPUs (AMD EPYC 9755, Intel Xeon 6975P-C).", "screened hybrid single point in our DFT code (108 atoms): 28 s on one H200.", "screened hybrid single point with a search for a lower electronic state in our DFT code, 3 runs (109 atoms): 47 to 132 s each on one H100.", "rev-vdW-DF2 single point in our DFT code (108 atoms): 40 s on 16 vCPUs (AMD EPYC).", "rev-vdW-DF2 relaxation with a search for a lower electronic state in our DFT code, 3 runs (109 atoms): 150 to 490 s each on 16 vCPUs (AMD EPYC 9755, Intel Xeon 6975P-C, Intel Xeon Platinum 8488C).", "r²SCAN+rVV10 spin–orbit single point in our DFT code (108 atoms): 14 s on one H200.", "r²SCAN+rVV10 spin–orbit single point with a search for a lower electronic state in our DFT code, 3 runs (109 atoms): 21 to 58 s each on one H100."]}